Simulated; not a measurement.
{"formula": "Ca4Ag3Zn", "space_group": "Pmm2", "property": "plasma frequency and Fermi velocity", "method": {"name": "r²SCAN", "program": "The DFT code and BoltzTraP2 26.3.1", "known_error": "In our tests on 28 metals, its plasma frequencies missed the measured ones by 13% in the median and were mostly too high, most of all in the magnets Fe and FeSn, at 1.7 and 2.6 times the measured."}, "notes": ["BoltzTraP2 interpolated the bands from 440 irreducible k-points. The sums over the Fermi surface are at 300 K, without spin–orbit coupling. The plasma frequency is Drude's, unscreened. All electrons are taken to have one mean free path λ, which isn't calculated. Correlations that make electrons heavier are left out."], "values": {"plasma_frequency_eV": 4.18, "rms_fermi_velocity_1e5_m_per_s": 5.7, "resistivity_times_mean_free_path_1e-16_ohm_m2": 17.6, "lowest_plasma_frequency_eV": 3.66, "highest_plasma_frequency_eV": 4.9, "resistivity_times_mean_free_path_along_best_axis_1e-16_ohm_m2": 13.4, "resistivity_times_mean_free_path_along_worst_axis_1e-16_ohm_m2": 23.6}, "structure": {"cell": {"a": 4.105, "b": 4.562, "c": 11.386}, "sites": [["Ca", "1a", 0, 0, 0], ["Ca", "1b", 0, 0.5, 0.286], ["Ca", "1c", 0.5, 0, 0.5005], ["Ca", "1d", 0.5, 0.5, 0.7863], ["Ag", "1a", 0, 0, 0.717], ["Ag", "1b", 0, 0.5, 0.5692], ["Ag", "1c", 0.5, 0, 0.2086], ["Zn", "1d", 0.5, 0.5, 0.0759]], "relaxed_in": "r²SCAN", "starting_structure": "a calculated one from the Materials Project"}, "ground_state": {"method": "r²SCAN", "program": "dft", "energy_above_hull_meV_per_atom": 6, "magnetic_order": "none"}, "notes_on_the_results": {"notes": ["The plasma frequency is 4.90 eV along b, 3.88 along a and 3.66 along c, with a root mean square of 4.18. On their own k-mesh, these sums have 0.55 states per eV and atom at the Fermi level.", "The resistivity times λ is 13.4 × 10⁻¹⁶ Ω m² along b, 18.9 along a and 23.6 along c, with a harmonic mean of 17.6."]}, "run_times": {"this_property": ["r²SCAN single point with band energies (8 atoms, 200 k-points, bands at 72 k-points): 37 s on 4 vCPUs (AMD EPYC).", "r²SCAN single point with band energies, 4 runs (8 atoms, 200 k-points): from 19 s (bands at 168 k-points) to 30 s (bands at 320 k-points) on 16 vCPUs (AMD EPYC), summing to 98 s.", "BoltzTraP2, band interpolation and Boltzmann transport, 3 runs (8 atoms): from 6 s (8 bands, 168 irreducible k-points) to 9 s (8 bands, 440 irreducible k-points) on 4 vCPUs (AMD EPYC), summing to 23 s.", "Together these used 30 vCPU-minutes."]}}